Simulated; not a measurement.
{"formula": "Sc3MgIn2", "space_group": "C2/m", "property": "magnetic moments under pressure", "method": {"name": "r²SCAN, from cells of slightly less and more volume with the shape and atoms relaxed, at 0 K", "program": "dft", "known_error": "In our tests of r²SCAN on three strongly magnetic metals, the net moment's fall with pressure was within 12% of the measured one in two of them, but three times too small in YFe₂, and in 29 crystals whose d ln m/d ln V was 1 or more, another meta-GGA found no magnetic order in half, and typically differed by a factor of two in the rest."}, "caution": "Some of these results are doubtful; see the notes after them.", "values": {"log_moment_slope_with_log_volume": 2.08, "hydrostatic_bulk_modulus_GPa": 66.3}, "structure": {"cell": {"a": 8.855, "b": 4.924, "c": 12.322, "beta": 93.01}, "sites": [["Sc", "4i", 0.0033, 0, 0.2516], ["Sc", "4i", 0.3312, 0, 0.5797], ["Sc", "4i", 0.3339, 0, 0.0802], ["Mg", "4i", 0.331, 0, 0.8313], ["In", "2a", 0, 0, 0], ["In", "2c", 0, 0, 0.5], ["In", "4i", 0.3359, 0, 0.3232]], "relaxed_in": "r²SCAN", "starting_structure": "a calculated one from the Alexandria database"}, "ground_state": {"method": "r²SCAN", "program": "dft", "energy_above_hull_meV_per_atom": 25, "magnetic_order": "antiferromagnetic"}, "notes_on_the_results": {"notes": ["With 2% less and more volume (steps of 0.02 in ln V), and the shape and atoms relaxed, in the same magnetic order, the pressure changes by +1.38 and −1.27 GPa, which is a bulk modulus of 66.3 GPa. Each 1% of volume changes a by 0.45%, b by 0.22% and c by 0.35%, and the angles too.", "The integral of the spin density's size, which is 0.20 μB per atom, changes by −4.11% when squeezed and by +4.21% when stretched, so d ln m/d ln V is 2.08.", "In this method a strain lowers the structure's energy, so it is mechanically unstable, and these results are for it with its symmetry kept.", "The remaining notes are on the crystal's structure and ground state.", "The crystal's relaxation began in space group P-3m1 with 12 atoms in the primitive cell, and didn't keep that symmetry.", "DFT often gives a metal weak moments that the real one lacks, so this one's may not be real."]}, "run_times": {"this_property": ["r²SCAN relaxation in a fixed cell, 9 runs (24 atoms, 168 k-points, spin-polarised): from 61 s (1 step) to 2.8 min (3 steps) on 16 vCPUs (AMD EPYC), summing to 17 min."]}}